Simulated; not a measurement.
{"formula": "NaSrPu2Te4", "space_group": "P2/m", "property": "band gap", "method": {"name": "HSE06, without phonons or spin–orbit coupling", "program": "dft"}, "notes": ["HSE06 exaggerates a metal's splitting of the spins, and can make a half-metal of one that really has no such gap, or no moments.", "The calculation keeps the crystal's symmetry, so it could miss a gap that needs orbitals or charges to order, or atoms to pair.", "The remaining notes are on the crystal's structure and ground state.", "A partly filled 5f shell has several states in r²SCAN, and a calculation can end in one that is up to 0.1 eV per atom above the lowest, with another gap and another ranking of the magnetic orders. In our tests, r²SCAN's volumes for metals with moments on plutonium ran from 6% too small to 10% too large.", "The ground state's moments on plutonium are the spins alone, without the orbital moments that spin–orbit coupling brings. The real moments on plutonium, and their order, may be quite different, and in many such metals they vanish.", "DFT can miss strong correlation in the 5f bands of plutonium, so the real states at the Fermi level may be quite different.", "r²SCAN+rVV10 can give a metal moments that are too large, or that the real one lacks, and can choose the wrong order."], "caution": "Some of these results are doubtful; see the notes after them.", "values": {"band_gap_eV": 0.0, "gap_of_one_spin_eV": 2.39}, "structure": {"cell": {"a": 7.871, "b": 4.57, "c": 7.984, "beta": 109.27}, "sites": [["Na", "1a", 0, 0, 0], ["Sr", "1e", 0.5, 0.5, 0], ["Pu", "1f", 0, 0.5, 0.5], ["Pu", "1g", 0.5, 0, 0.5], ["Te", "2m", 0.244, 0, 0.74], ["Te", "2n", 0.2527, 0.5, 0.261]], "relaxed_in": "r²SCAN+rVV10", "starting_structure": "a calculated one from the Alexandria database"}, "ground_state": {"method": "r²SCAN+rVV10", "program": "dft", "energy_above_hull_meV_per_atom": 9, "band_gap_eV": 0.0, "band_gap_with_spin_orbit_eV": 0.0, "magnetic_order": "ferromagnetic"}, "notes_on_the_results": {"notes": ["It is a half-metal in HSE06: the minority spin has a gap of 2.39 eV, with the Fermi level about 2.0 eV above the gap's lower edge.", "In r²SCAN+rVV10 it is a half-metal too."], "on_the_method": {"known_error": "In our tests HSE06 and r²SCAN disagreed on which magnets are half-metals, as on Co₂MnSi and Co₂FeSi, and we have no test of one spin's gap against measurement."}}, "run_times": {"this_property": ["HSE06 single point with band energies, 4 runs (8 atoms, 54 k-points, bands at 15 k-points, spin-polarised): 19 to 85 min each on 16 vCPUs (AMD EPYC), summing to 3.6 h.", "PBEsol+U single point, 3 runs (8 atoms, 12 k-points, spin-polarised): 6 to 92 s each on 4 vCPUs (AMD EPYC), summing to 1.8 min.", "PBEsol+U search for the lowest filling of the orbitals (8 atoms, 12 k-points, spin-polarised, light settings): 2.2 min on 4 vCPUs (AMD EPYC).", "Together these used 58 vCPU-hours."]}}